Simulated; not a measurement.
{"formula": "Ba2Cu2Zn3", "space_group": "C2/m", "property": "optical response and colour of a metal", "method": {"name": "r²SCAN", "program": "dft", "known_error": "In our tests on 21 metals, its reflectance near 633 nm missed the measured one by 4 percentage points in the median, but by 19 to 28 in copper, TiN and AuAl₂, and in an earlier test by 38 in VN."}, "notes": ["The spectrum is that of independent particles, without local fields or spin–orbit coupling. The free electrons' damping isn't calculated, but taken as 0.1 eV. The transitions between bands are smeared by 0.1 eV, and their lifetimes, which would smooth peaks and dips, are left out.", "A reflectance is a flat surface's at normal incidence, and the colour is that of its mirror reflection in daylight. They and ε are means over polarisations. The film is free-standing and has that mean ε, and the sunlight is AM1.5G. The sphere is far smaller than the wavelength, and a value for a range is a mean over photon energy.", "r²SCAN puts the filled d bands of Cu too high, so any transitions from them begin too low, in a true metal by some tenths of an eV.", "The lowest plasmon is taken as the first energy at which ε₁ rises through zero with an ε₂ under 2, or under 5 if that zero is sharp. The strongest peak of energy loss can lie far higher. Over 8 eV ε₁ often grazes zero, so the plasmon can be many eV wide, and another zero could have counted. Its energy hasn't been tested against measurement."], "values": {"unscreened_plasma_energy_of_free_electrons_eV": 3.86, "least_unscreened_plasma_energy_over_polarisations_eV": 3.2, "polarisation_of_plasmon_and_onset": "in the direction in which the crystal conducts best", "lowest_plasmon_eV": 9.42, "interband_onset_eV": null, "reflectance_percent": {"450 nm": 54, "550 nm": 57, "633 nm": 60, "650 nm": 61}, "permittivity_at_633_nm": {"ε1": -7.5, "ε2": 14}, "interband_ε2": {"0.5 eV": 72, "0.75 eV": 54, "1 eV": 38, "1.25 eV": 29, "1.5 eV": 21, "2 eV": 13, "3 eV": 8.6, "5 eV": 4.0}, "plasmonic_quality_−ε1/ε2_at_633_nm": 0.54, "colour_CIELAB": {"L*": 81, "a*": 0, "b*": 3, "C*": 3}, "sunlight_absorbed_by_an_opaque_piece_percent": 36, "daylight_through_a_10_nm_film_percent": 32, "width_of_hyperbolic_range_eV": 0.0, "absorption_of_a_small_sphere_in_water_um2_per_um3": {"400 to 700 nm": 21, "700 to 1350 nm": 5.5}, "mean_interband_ε2_from_800_to_2500_nm": 41}, "structure": {"cell": {"a": 11.865, "b": 4.095, "c": 7.837, "beta": 123.26}, "sites": [["Ba", "4i", 0.368, 0, 0.2436], ["Cu", "4i", 0.38, 0, 0.8024], ["Zn", "2a", 0, 0, 0], ["Zn", "4i", 0.1648, 0, 0.4238]], "relaxed_in": "r²SCAN", "starting_structure": "a calculated one from the Alexandria database"}, "ground_state": {"method": "r²SCAN", "program": "dft", "energy_above_hull_meV_per_atom": 47, "magnetic_order": "none"}, "notes_on_the_results": {"notes": ["The free electrons' plasma energy is 3.86 eV (4.6 along b, 3.6 at 53° from c and 3.2 at 20° from a). The plasmon is given for light polarised in the direction in which the crystal conducts best. With the transitions between bands, the lowest plasmon lies at 9.42 eV, where that polarisation's ε₁ rises through zero and ε₂, with the free electrons' part, is 0.96.", "For light polarised in the direction in which the crystal conducts best, the ε₂ of the transitions between bands is already over 1 at 0.3 eV, the lowest energy that is looked at, so no onset is given. A clear window, in which it stays under 1 just above the plasmon, is looked for only where the plasmon lies under 5 eV.", "At 633 nm, by axis, ε is −15 + 13i along b, −7.8 + 16i nearly perpendicular to the ab plane and 0.15 + 12i at 7° from a. Depending on the polarisation, the reflectance runs from 45 to 73%, a contrast of 28 points.", "The absorption of a small sphere of it in water has no strong, clear peak between 0.5 and 5 eV, but rises to 131 μm² per μm³ by 5 eV. The sphere's plasmon needs ε₁ near −3.5 and a small ε₂.", "From 4.33 eV to 5.06 eV, ε₁ is negative for one polarisation and positive for another, and that is the widest of several such stretches. But to count as hyperbolic it has to be larger in size than ε₂ in both, and no such range is 0.05 eV wide. Within that stretch it comes nearest at 4.44 eV, where ε is −4.0 + 4.5i at 46° from c and 0.31 + 5.4i at 13° from a."]}, "run_times": {"this_property": ["r²SCAN single point with independent-particle optics (7 atoms, 432 k-points, 216-point k-mesh for the optics, 104 bands, k·p interpolation between the k-points): 1.9 min on 4 vCPUs (AMD EPYC)."]}}